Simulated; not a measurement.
{"formula": "MgAg5Sb", "space_group": "P4/mmm", "property": "Bader charges", "method": {"name": "r²SCAN, with Bader's analysis of the density", "program": "our DFT code", "known_error": "In our tests on over 100 crystals, our DFT code's and VASP's mean charges of an element differed by 0.01 e in the median, and by about 0.3 e at most, in perchlorates, where our DFT code's match a calculation with all the electrons."}, "notes": ["Sites are numbered by element in the order of the structure's list, and are given only where an element's atoms differ by 0.05 e or more.", "A Bader charge is not an oxidation state: in a salt it's usually smaller, and in an alloy it also counts how the atoms share the space.", "Our own script averages the atoms' charges, and gives any maximum of the density on a bond between two like atoms of a non-metal or metalloid to those atoms.", "Electrons between the atoms, as in an electride, count as an atom's unless the density has a maximum there.", "The values leave out spin–orbit coupling."], "structure": {"cell": {"a": 4.124, "c": 8.175}, "sites": [["Mg", "1a", 0, 0, 0], ["Ag", "1c", 0.5, 0.5, 0], ["Ag", "4i", 0, 0.5, 0.2519], ["Sb", "1d", 0.5, 0.5, 0.5]], "relaxed_in": "r²SCAN", "starting_structure": "a calculated one from the Alexandria database"}, "values": {"mean_charges_e": {"Mg": 1.57, "Ag": -0.32, "Sb": 0.04}, "charges_of_unlike_sites_e": {"Ag1": -0.47, "Ag2": -0.28}, "mean_basin_volumes_Å3": {"Mg": 6.2, "Ag": 21.2, "Sb": 27.1}}, "ground_state": {"method": "r²SCAN", "program": "our DFT code", "energy_above_hull_meV_per_atom": 146, "magnetic_order": "none"}, "run_times": {"this_property": ["Our DFT code, r²SCAN single point with Bader charges (7 atoms, 648 k-points): 31 s on 4 vCPUs (Intel Xeon)."]}}